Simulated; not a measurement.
{"formula": "Cs4Tc6S13", "space_group": "C2/c", "property": "spin–orbit splittings at the band edges", "method": {"name": "r²SCAN with spin–orbit coupling", "program": "dft", "known_error": "In our tests on 11 semiconductors with no atom heavier than tellurium, r²SCAN's split-off energies were typically 5% under the measured ones (in Carrier and Wei, arXiv:cond-mat/0403409), while its gaps are usually too narrow, and its spin splittings have had only one test against measurement (Sakano et al., arXiv:1205.3005)."}, "notes": ["The bands, and so the gap, were made self-consistent with spin–orbit coupling, with no atom moved.", "The crystal has an inversion, which with time reversal keeps every level twofold, so no band's spins are split.", "Coordinates of k are in the reciprocal axes of the conventional cell.", "The remaining notes are on the crystal's structure and ground state.", "The gap in r²SCAN+rVV10 is typically 20 to 30% too narrow, by our tests."], "structure": {"cell": {"a": 9.969, "b": 17.118, "c": 13.585, "beta": 100.73}, "sites": [["Cs", "8f", 0.203, 0.0196, 0.2775], ["Cs", "8f", 0.2191, 0.3782, 0.4188], ["Tc", "8f", 0.1331, 0.2159, 0.0786], ["Tc", "8f", 0.1421, 0.205, 0.8905], ["Tc", "8f", 0.1519, 0.3415, 0.9771], ["S", "4e", 0, 0.8607, 0.25], ["S", "8f", 0.0071, 0.4642, 0.9373], ["S", "8f", 0.0419, 0.1812, 0.3264], ["S", "8f", 0.0464, 0.2614, 0.5516], ["S", "8f", 0.1321, 0.0911, 0.9949], ["S", "8f", 0.1483, 0.3428, 0.1524], ["S", "8f", 0.1667, 0.3226, 0.8048]], "relaxed_in": "r²SCAN+rVV10", "starting_structure": "a calculated one from the Materials Project"}, "values": {"r²SCAN_gap_without_the_coupling_eV": 1.17, "r²SCAN_gap_with_the_coupling_eV": 1.17, "valence_top_at": "zone-boundary point k = (0, 1, 0)", "conduction_bottom_at": "zone-boundary point k = (0.5, 0.5, −0.5)", "valence_spin_splitting_meV": 0, "valence_spin_splitting_coefficient_α_eV_Å": 0, "conduction_spin_splitting_meV": 0, "conduction_spin_splitting_coefficient_α_eV_Å": 0}, "ground_state": {"method": "r²SCAN+rVV10", "program": "dft", "energy_above_hull_meV_per_atom": 0, "magnetic_order": "none"}, "notes_on_the_results": {"notes": ["Without the coupling, neither edge is a threefold level that lies clear of the other bands, so no split-off energy is given."]}, "run_times": {"this_property": ["r²SCAN single point, 2 runs (46 atoms): 12 s (12 k-points) and 20 s (45 k-points) on 16 vCPUs (AMD EPYC).", "r²SCAN single point with band energies, 2 runs (46 atoms, 12 k-points): 23 s (bands at 18 k-points) and 33 s (bands at 35 k-points) on 16 vCPUs (AMD EPYC).", "r²SCAN+SOC single point with band energies (46 atoms, 12 k-points, with a search for the band edges over many further k-points): 71 s on 16 vCPUs (AMD EPYC).", "Together these used 42 vCPU-minutes."]}}